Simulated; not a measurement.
{"series": "Films of HfGa3 (space group I4/mmm) with diffuse faces", "what_changes": "the face and the current's direction", "about": "These values are gathered from the members' own records, and the series may have further members that aren't given here. A pair of members is compared in the methods that have both. The methods disagree on it if two put it in opposite orders, each by more than any stated margin, and it's otherwise too close to tell if one is within that margin. Signs are counted likewise. A percentage is null where the mean size is within the margin. Agreement between methods doesn't show that they're right.", "quantities": [{"quantity": "the resistivity at 10 nm and 295 K, in µΩ cm", "methods_and_checks": ["Plane-wave PAW DFT, on perfect crystals, each at its functional's own 0 K lattice. Each film or square line is a flawless single crystal at 295 K, with the bulk's bands, and with walls that are assumed to scatter every electron diffusely. Grain boundaries, liners, surface states and confinement are left out, so the narrowest widths only show that model's limit. It's solved in the relaxation-time approximation, in which each state takes the transport time of the nearest patch of the Fermi surface in the bulk's full Boltzmann solution for scattering by phonons. A mean is over 192 evenly spread orientations, as for long grains in series. This model passed its lab check on elemental metals' films. With diffuse faces the main method differed from 16 measured rises in resistivity of thin single-crystal films, of 6 elemental metals and nearly all from one laboratory, by 39% on average (12 too low), where our limit for passing is 50%, and gave about half of the one magnet's. It differed from 12 less certain values by a factor of 1.5 on average. An earlier study of this model missed a stricter limit on more films. Lines are unchecked. No compound has a firm check. The indices count a conventional cell whose a, b and c are 3.86, 3.86 and 9.02 Å."], "members": [{"member": "(001), with the current along [100]", "r²SCAN": 16.5, "PBEsol": 16.3, "RPBE": 17.9, "r²SCAN with spin–orbit coupling": 16.8}, {"member": "(001), with the current at right angles to [100]", "r²SCAN": 16.5, "PBEsol": 16.3, "RPBE": 17.9, "r²SCAN with spin–orbit coupling": 16.8}, {"member": "(100), with the current along [010]", "r²SCAN": 21.6, "PBEsol": 21.3, "RPBE": 22.9, "r²SCAN with spin–orbit coupling": 21.8}, {"member": "(100), with the current at right angles to [010]", "r²SCAN": 19.3, "PBEsol": 18.9, "RPBE": 21.4, "r²SCAN with spin–orbit coupling": 19.6}, {"member": "(110), with the current along [1-11]", "r²SCAN": 17.8, "PBEsol": 17.4, "RPBE": 19.6, "r²SCAN with spin–orbit coupling": 18.0}, {"member": "(110), with the current at right angles to [1-11]", "r²SCAN": 16.0, "PBEsol": 15.6, "RPBE": 17.5, "r²SCAN with spin–orbit coupling": 16.2}, {"member": "(101), with the current along [010]", "r²SCAN": 21.1, "PBEsol": 20.9, "RPBE": 22.4, "r²SCAN with spin–orbit coupling": 21.4}, {"member": "(101), with the current at right angles to [010]", "r²SCAN": 20.2, "PBEsol": 19.9, "RPBE": 22.0, "r²SCAN with spin–orbit coupling": 20.5}, {"member": "(111), with the current along [1-10]", "r²SCAN": 14.9, "PBEsol": 14.6, "RPBE": 16.4, "r²SCAN with spin–orbit coupling": 15.1}, {"member": "(111), with the current at right angles to [1-10]", "r²SCAN": 19.8, "PBEsol": 19.5, "RPBE": 21.7, "r²SCAN with spin–orbit coupling": 20.1}], "agreement": {"margin": 0.2, "all methods": {"on_each_member's_sign": {"agree": 10, "disagree": 0}, "on_each_pair's_order": {"agree": 44, "disagree": 0, "too_close_to_tell": 1}}, "PBEsol against r²SCAN": {"on_each_member's_sign": {"agree": 10, "disagree": 0}, "on_each_pair's_order": {"agree": 44, "disagree": 0, "too_close_to_tell": 1}, "mean_difference": -0.3, "mean_absolute_difference_as_percent_of_the_mean_size": 1.6, "mean_absolute_difference_in_changes_between_members_as_percent_of_their_mean_size": 3.3}, "RPBE against r²SCAN": {"on_each_member's_sign": {"agree": 10, "disagree": 0}, "on_each_pair's_order": {"agree": 44, "disagree": 0, "too_close_to_tell": 1}, "mean_difference": 1.6, "mean_absolute_difference_as_percent_of_the_mean_size": 8.7, "mean_absolute_difference_in_changes_between_members_as_percent_of_their_mean_size": 11.6}, "r²SCAN with spin–orbit coupling against r²SCAN": {"on_each_member's_sign": {"agree": 10, "disagree": 0}, "on_each_pair's_order": {"agree": 44, "disagree": 0, "too_close_to_tell": 1}, "mean_difference": 0.26, "mean_absolute_difference_as_percent_of_the_mean_size": 1.4, "mean_absolute_difference_in_changes_between_members_as_percent_of_their_mean_size": 1.9}}}]}